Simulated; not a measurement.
{"material": "amorphous SiO₂/largely crystalline HfO₂ with an oxide layer of 75% Ca and 25% Zr", "family": "dipole layers between amorphous silica and largely crystalline hafnia", "design": {"dopant": "Ca", "codopant": "Zr", "share": 25}, "added_cations_1e14_per_cm2": {"Ca": 5.44, "Zr": 1.81}, "method": "Learned potentials made this structure. NEP89 quenched the two films, and PET-MAD relaxed them, and then, with every mass set to 25 u, melted the middle of the stack at 5000 K, held it at 3200 K for 4.5 ps, cooled it to 1400 K in 9 ps and then to 100 K, and relaxed it. r²SCAN at 500 eV (PAW, Γ point, dipole correction) then relaxed it for up to 12 steps, towards 0.12 eV/Å. Atoms tagged 0 stayed where the potentials put them, and those tagged 2 moved as one body. The undoped stacks' and crystalline oxides' values were calculated beforehand in the DFT code, with the same PAW files. A threshold shift is the vacuum step of a blank, which is the same stack with a layer of HfO₂, less this stack's.", "check_against_measurements": "This method missed its check: for six elements, differences between mean shifts were 0.32 V off, where 0.25 was allowed and predicting no change gives 0.44. That supports a large change's direction, and not its size. The other quantities are unchecked. No measured shift was compared for Ca. No measured shift was compared for Zr.", "limits": "There is no silicon channel, gate metal or fixed charge, and the layer was put at the interface by hand. The potentials have no explicit long-range electrostatics. PET-MAD's energies favour large dipoles more than r²SCAN's do, so it probably exaggerates differences between layers. The slab's free faces can set its gap. The melt's height is fixed by an assumed volume for each oxide, which the added thickness mostly repeats.", "note": "This is one small glass. Its step scatters from glass to glass by 0.6 to 1.2 V, depending on the layer, so only the mean of many is a prediction. A state's shares are as the DFT code divides it among the atoms, and another division would give other shares.", "zero_of_the_shifts": "The blank only adds HfO₂ to HfO₂, which should shift nothing, yet its vacuum step lies 0.26 ± 0.05 V from that of the stack with no layer, for an unknown cause. So the zero of these shifts is unsure by about that much, and those from the blank were mostly more negative than the measured ones.", "threshold_shift_of_all_cells_V": {"mean": -0.646, "standard_error": 0.07, "cells": 127, "mean_from_the_stack_with_no_layer": -0.382}, "r2SCAN": {"vacuum_step_hafnia_less_silica_eV": -0.271, "slab_gap_eV": 4.143, "highest_filled_state_shares": {"O": 0.96, "Si": 0.0, "Hf": 0.04, "Zr": 0.0, "Ca": 0.0}, "lowest_empty_state_shares": {"O": 0.49, "Si": 0.06, "Hf": 0.11, "Zr": 0.29, "Ca": 0.05}, "threshold_shift_V": -1.068, "largest_force_left_eV_per_angstrom": 0.108, "dopants": {"Ca": {"effective_coordination_number": 5.06, "oxygen_bond_angstrom": 2.379, "share_of_its_oxygens_on_Si": 0.67, "share_of_its_oxygens_on_Hf": 0.48}, "Zr": {"effective_coordination_number": 4.98, "oxygen_bond_angstrom": 2.067, "share_of_its_oxygens_on_Si": 0.44, "share_of_its_oxygens_on_Hf": 0.44}}, "Si_O_Si_bridges": 39, "oxygens_on_one_Si": 18, "O_O_bonds": 0}, "structure_from_the_learned_potentials": {"cell_angstrom": [10.5, 10.5, 29.0], "elements": "O Si O O O O Si O O O Si O O O Si O O Si O Si O Si O O O Si O Si Si O Si Si O O O O Si O O O O O Si O O O O O Si Si Si Si O O O O O O O O Si O O Si Si Si O O Si O Si O Hf O O O Hf Hf Hf O O O Hf Hf O O O Hf Hf O O Hf O O O O Hf O O Hf Hf Hf O O O O O O Hf O Hf O O O O O Hf O Hf Hf O Hf O Hf O O O O O O Hf O Hf O O O O O Hf Hf O O O O Zr Zr O O O Ca Ca O O O Ca Ca O O Ca Ca O O", "tags": "101011110110010110111010100010111101110000100001001010100100000101101100222222211122122112121111122112221122211121212121212121212211221212111211111111111111111111", "positions_angstrom": [[4.427, 5.64, 14.792], [9.276, 6.598, 8.886], [2.712, 0.272, 11.301], [2.996, 5.014, 5.169], [9.651, 0.8, 12.452], [5.659, 9.957, 14.355], [4.197, 9.396, 14.718], [8.635, 8.918, 11.526], [1.563, 6.036, 6.9], [8.172, 6.768, 10.212], [1.409, 3.41, 15.578], [9.256, 2.443, 7.453], [2.486, 1.594, 8.893], [8.706, 9.4, 14.066], [8.118, 1.306, 7.342], [6.692, 9.388, 9.892], [1.784, 4.894, 16.112], [5.619, 5.34, 8.44], [2.43, 2.367, 16.233], [3.41, 0.614, 9.913], [7.968, 2.889, 12.817], [3.418, 9.474, 7.423], [4.166, 8.42, 15.993], [8.483, 7.932, 8.367], [1.452, 7.357, 16.083], [4.455, 5.193, 5.872], [5.246, 6.572, 5.509], [1.819, 4.564, 6.236], [5.646, 4.751, 14.216], [4.248, 5.209, 7.53], [2.657, 0.786, 16.481], [0.123, 3.856, 10.289], [3.744, 6.665, 11.44], [9.918, 5.276, 10.433], [0.328, 7.123, 8.832], [6.312, 7.414, 11.624], [9.514, 9.605, 12.718], [1.204, 3.772, 11.517], [0.644, 3.569, 8.74], [4.739, 2.2, 7.586], [10.146, 8.079, 6.458], [4.772, 8.794, 6.847], [7.445, 8.167, 10.716], [6.522, 4.073, 7.921], [7.016, 1.912, 6.308], [3.622, 9.763, 9.026], [6.17, 6.789, 7.968], [5.011, 1.033, 10.188], [5.922, 2.996, 6.83], [5.887, 7.631, 6.594], [6.542, 0.514, 9.944], [8.675, 8.676, 6.942], [1.719, 3.319, 13.939], [8.685, 10.321, 6.991], [9.466, 2.688, 10.609], [0.257, 4.085, 6.133], [2.465, 3.141, 6.757], [6.351, 10.226, 17.316], [2.119, 8.528, 7.276], [7.323, 1.287, 8.757], [10.026, 3.853, 7.586], [3.101, 0.407, 6.69], [5.366, 3.873, 5.57], [5.214, 6.168, 11.424], [0.922, 7.451, 7.339], [8.663, 1.888, 11.746], [5.754, 5.077, 12.572], [9.201, 5.213, 7.987], [0.962, 4.477, 13.01], [5.554, 5.321, 10.04], [3.167, 1.871, 7.438], [7.318, 8.254, 6.104], [9.653, 2.402, 22.302], [8.298, 9.405, 23.762], [3.047, 5.901, 23.772], [8.298, 5.901, 23.764], [9.666, 5.9, 22.295], [6.996, 4.149, 23.401], [9.666, 9.403, 22.293], [9.856, 5.879, 20.252], [10.489, 4.236, 18.12], [9.314, 1.139, 18.199], [1.751, 7.651, 23.402], [7.003, 7.652, 23.393], [0.568, 7.894, 18.736], [8.239, 0.665, 21.812], [5.848, 2.404, 23.83], [3.918, 5.504, 18.368], [8.852, 7.477, 19.508], [2.99, 4.144, 21.821], [5.494, 6.254, 17.369], [1.743, 0.653, 23.409], [3.304, 8.508, 13.658], [1.294, 0.038, 16.779], [7.192, 5.156, 14.757], [4.618, 2.3, 20.276], [7.357, 5.784, 16.878], [0.595, 2.402, 23.831], [5.518, 4.149, 22.017], [6.003, 3.848, 19.795], [0.884, 4.048, 19.929], [4.413, 5.902, 22.299], [0.27, 4.149, 22.019], [5.858, 5.907, 23.822], [9.898, 4.504, 13.468], [1.957, 2.486, 19.528], [3.002, 7.654, 21.818], [5.517, 0.656, 22.017], [4.401, 2.403, 22.308], [9.09, 6.577, 17.54], [3.203, 0.955, 19.667], [4.702, 5.56, 20.129], [5.859, 9.4, 23.823], [9.776, 2.809, 20.227], [5.528, 7.653, 22.005], [3.756, 0.739, 17.672], [6.996, 0.654, 23.4], [9.14, 9.277, 17.002], [4.413, 9.403, 22.301], [7.697, 9.706, 15.762], [3.039, 2.404, 23.79], [2.432, 8.235, 19.801], [8.24, 4.143, 21.813], [8.838, 3.023, 18.457], [0.606, 5.905, 23.826], [3.242, 0.267, 15.001], [3.047, 9.405, 23.773], [4.883, 3.786, 18.106], [0.269, 0.656, 22.018], [2.988, 0.665, 21.822], [5.538, 8.354, 17.626], [4.082, 9.515, 20.18], [1.745, 4.149, 23.408], [8.29, 2.404, 23.781], [6.966, 7.842, 16.196], [0.28, 7.652, 22.009], [1.981, 5.665, 19.051], [8.253, 7.654, 21.808], [10.481, 10.039, 18.203], [8.563, 3.172, 14.863], [9.377, 9.357, 20.043], [0.605, 9.399, 23.824], [7.448, 4.911, 18.85], [1.66, 10.057, 19.529], [2.758, 6.778, 14.757], [0.606, 6.22, 17.478], [5.516, 3.181, 14.569], [1.659, 5.923, 13.26], [7.701, 1.385, 15.194], [6.109, 1.411, 13.395], [7.431, 0.073, 19.567], [7.331, 1.038, 11.289], [3.662, 7.616, 18.422], [6.986, 8.088, 19.068], [1.587, 0.789, 13.113], [5.809, 2.029, 16.881], [7.902, 3.73, 16.67], [0.564, 9.236, 12.692], [8.253, 5.274, 12.069], [2.292, 8.246, 11.595], [7.021, 2.263, 19.049], [10.364, 2.893, 15.652]]}, "structure_after_r2SCAN": {"cell_angstrom": [10.5, 10.5, 29.0], "elements": "O Si O O O O Si O O O Si O O O Si O O Si O Si O Si O O O Si O Si Si O Si Si O O O O Si O O O O O Si O O O O O Si Si Si Si O O O O O O O O Si O O Si Si Si O O Si O Si O Hf O O O Hf Hf Hf O O O Hf Hf O O O Hf Hf O O Hf O O O O Hf O O Hf Hf Hf O O O O O O Hf O Hf O O O O O Hf O Hf Hf O Hf O Hf O O O O O O Hf O Hf O O O O O Hf Hf O O O O Zr Zr O O O Ca Ca O O O Ca Ca O O Ca Ca O O", "tags": "101011110110010110111010100010111101110000100001001010100100000101101100222222211122122112121111122112221122211121212121212121212211221212111211111111111111111111", "positions_angstrom": [[4.41, 5.709, 14.739], [9.276, 6.598, 8.886], [2.723, 0.304, 11.287], [2.996, 5.014, 5.169], [9.628, 0.845, 12.43], [5.67, 10.023, 14.166], [4.213, 9.478, 14.546], [8.649, 8.974, 11.409], [1.563, 6.036, 6.9], [8.157, 6.772, 10.193], [1.448, 3.472, 15.504], [9.256, 2.443, 7.453], [2.486, 1.594, 8.893], [8.726, 9.353, 13.958], [8.118, 1.306, 7.342], [6.653, 9.395, 9.859], [1.814, 4.961, 16.029], [5.619, 5.34, 8.44], [2.493, 2.446, 16.146], [3.419, 0.63, 9.904], [7.95, 2.972, 12.72], [3.418, 9.474, 7.423], [4.173, 8.497, 15.814], [8.483, 7.932, 8.367], [1.438, 7.432, 15.911], [4.455, 5.193, 5.872], [5.246, 6.572, 5.509], [1.819, 4.564, 6.236], [5.62, 4.817, 14.15], [4.248, 5.209, 7.53], [2.679, 0.851, 16.33], [0.101, 3.872, 10.272], [3.743, 6.752, 11.322], [9.902, 5.296, 10.411], [0.328, 7.123, 8.832], [6.324, 7.429, 11.608], [9.52, 9.639, 12.624], [1.205, 3.777, 11.465], [0.644, 3.569, 8.74], [4.739, 2.2, 7.586], [10.146, 8.079, 6.458], [4.772, 8.794, 6.847], [7.439, 8.184, 10.675], [6.522, 4.073, 7.921], [7.016, 1.912, 6.308], [3.622, 9.763, 9.026], [6.17, 6.789, 7.968], [5.011, 1.054, 10.169], [5.922, 2.996, 6.83], [5.887, 7.631, 6.594], [6.535, 0.518, 9.937], [8.675, 8.676, 6.942], [1.757, 3.38, 13.869], [8.685, 10.321, 6.991], [9.468, 2.678, 10.544], [0.257, 4.085, 6.133], [2.465, 3.141, 6.757], [6.35, 10.314, 17.141], [2.119, 8.528, 7.276], [7.323, 1.287, 8.757], [10.026, 3.853, 7.586], [3.101, 0.407, 6.69], [5.366, 3.873, 5.57], [5.196, 6.211, 11.38], [0.922, 7.451, 7.339], [8.649, 1.926, 11.698], [5.686, 5.101, 12.509], [9.201, 5.213, 7.987], [0.987, 4.516, 12.938], [5.553, 5.329, 10.026], [3.167, 1.871, 7.438], [7.318, 8.254, 6.104], [9.641, 2.492, 22.105], [8.286, 9.496, 23.566], [3.035, 5.992, 23.576], [8.285, 5.992, 23.567], [9.653, 5.991, 22.098], [6.984, 4.239, 23.204], [9.653, 9.493, 22.097], [9.849, 5.974, 20.054], [10.506, 4.327, 17.961], [9.3, 1.229, 18.022], [1.739, 7.742, 23.205], [6.99, 7.742, 23.197], [0.556, 7.99, 18.557], [8.227, 0.756, 21.615], [5.836, 2.494, 23.633], [3.901, 5.585, 18.164], [8.856, 7.581, 19.32], [2.977, 4.234, 21.624], [5.504, 6.363, 17.255], [1.731, 0.744, 23.212], [3.305, 8.604, 13.492], [1.288, 0.13, 16.577], [7.174, 5.256, 14.607], [4.621, 2.377, 20.077], [7.35, 5.878, 16.729], [0.583, 2.492, 23.635], [5.506, 4.24, 21.82], [5.987, 3.944, 19.619], [0.909, 4.14, 19.766], [4.401, 5.992, 22.103], [0.257, 4.24, 21.822], [5.845, 5.997, 23.625], [9.921, 4.526, 13.397], [1.971, 2.576, 19.322], [2.99, 7.744, 21.621], [5.505, 0.746, 21.821], [4.389, 2.494, 22.112], [9.086, 6.65, 17.35], [3.198, 1.031, 19.495], [4.672, 5.644, 19.93], [5.846, 9.491, 23.627], [9.795, 2.892, 20.042], [5.516, 7.744, 21.809], [3.772, 0.746, 17.517], [6.984, 0.745, 23.204], [9.149, 9.318, 16.886], [4.4, 9.494, 22.105], [7.72, 9.755, 15.644], [3.027, 2.495, 23.593], [2.421, 8.304, 19.612], [8.228, 4.233, 21.616], [8.849, 3.123, 18.303], [0.594, 5.996, 23.629], [3.276, 0.362, 14.845], [3.035, 9.495, 23.577], [4.891, 3.886, 17.914], [0.257, 0.746, 21.822], [2.976, 0.756, 21.626], [5.517, 8.449, 17.483], [4.084, 9.584, 19.981], [1.732, 4.239, 23.212], [8.278, 2.494, 23.584], [6.951, 7.919, 16.045], [0.268, 7.743, 21.812], [1.979, 5.78, 18.918], [8.241, 7.744, 21.611], [10.488, 10.148, 18.038], [8.616, 3.2, 14.753], [9.381, 9.461, 19.862], [0.593, 9.49, 23.628], [7.446, 5.003, 18.682], [1.66, 10.137, 19.34], [2.764, 6.881, 14.615], [0.593, 6.307, 17.328], [5.505, 3.254, 14.525], [1.668, 5.969, 13.144], [7.738, 1.423, 15.033], [6.078, 1.517, 13.306], [7.44, 0.182, 19.397], [7.325, 1.05, 11.268], [3.628, 7.703, 18.215], [6.99, 8.192, 18.889], [1.568, 0.821, 13.086], [5.814, 2.112, 16.748], [7.93, 3.819, 16.503], [0.571, 9.294, 12.567], [8.224, 5.376, 12.112], [2.302, 8.351, 11.447], [7.02, 2.368, 18.867], [10.412, 2.918, 15.564]]}, "run_times": ["melt and quench of 2 cells with the learned potential PET-MAD, 64 runs (162 atoms): 1,955 to 5,903 s each on 4 vCPUs (AMD EPYC, Intel Xeon).", "r²SCAN relaxation, 127 runs (162 atoms): 81 to 926 s each on 16 vCPUs (AMD EPYC, Intel Xeon).", "HSE06 single point, 4 runs (162 atoms): 489 to 983 s each on 16 vCPUs (AMD EPYC, Intel Xeon)."]}